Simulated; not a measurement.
{"formula": "Na2ZrGeSe4", "space_group": "P2/m", "property": "orbital make-up of the electronic states", "method": {"name": "r²SCAN, with Löwdin's projections of the states", "program": "our DFT code", "known_error": "In our tests on 61 crystals, our DFT code and VASP agreed within 0.05 eV on a centre and 1 point on a share nine times in ten, but another choice of orbitals often changes a share by 10 to 60% of itself, and typically moves a centre by 0.1 eV, or by 0.3 for an early metal's d and 0.7 for a metal's p."}, "notes": ["Our DFT code projects the states on free atoms' orbitals, made orthogonal by Löwdin's method, and our own script averages over energy, so counts and shares are approximate.", "A shell's centre is the mean energy of the middle 80% of its filled states, over all its element's atoms, and its marks are the means around their 10% and 90% points. Its count includes its share of the bonds, so a formally empty shell has one too.", "Energies are from the valence-band top, and states are counted down to −17 eV. A shell may have gaps between its marks, so its centre is a mean and needn't be a level. Weight in a distant band can pull a mark far out, and the centre too.", "The shares of the highest filled and the lowest empty state are means over any states that are degenerate with them. Those within 0.3 eV can differ, since a flatter band nearby can outweigh that state.", "The rest of the states lies in shells that aren't named, such as most elements' outer s, or in no orbital, as between the atoms. Most metals' empty p shells aren't projected on, so their neighbours' counts and shares take in part of that weight.", "These states are calculated without spin–orbit coupling, which would split Se 4p."], "caution": "The crystal's structure or ground state is in some doubt; see the notes after the results.", "values": {"filled_shells": {"Zr 4d": {"electrons_per_atom": 2.6, "centre_eV": null, "lower_mark_eV": null, "upper_mark_eV": -1.2}, "Ge 4s": {"electrons_per_atom": 1.9, "centre_eV": -6.64, "lower_mark_eV": -10.5, "upper_mark_eV": -0.6}, "Ge 4p": {"electrons_per_atom": 1.9, "centre_eV": null, "lower_mark_eV": null, "upper_mark_eV": -2.2}, "Se 4p": {"electrons_per_atom": 4.8, "centre_eV": -2.88, "lower_mark_eV": -4.7, "upper_mark_eV": -1.3}}, "shares_within_0.3_eV_of_the_valence_band_top_percent": {"Se 4p": 62, "Ge 4s": 24, "Zr 4d": 9, "Ge 4p": 1, "the rest": 3}, "shares_within_0.3_eV_of_the_conduction_band_bottom_percent": {"Zr 4d": 81, "Se 4p": 11, "the rest": 8}, "shares_of_the_highest_filled_state_percent": {"Se 4p": 69, "Ge 4s": 27, "the rest": 4}, "shares_of_the_lowest_empty_state_percent": {"Zr 4d": 84, "Se 4p": 6, "the rest": 10}}, "structure": {"cell": {"a": 6.979, "b": 3.965, "c": 7.163, "beta": 107.91}, "sites": [["Na", "1a", 0, 0, 0], ["Na", "1e", 0.5, 0.5, 0], ["Zr", "1f", 0, 0.5, 0.5], ["Ge", "1g", 0.5, 0, 0.5], ["Se", "2m", 0.2338, 0, 0.7191], ["Se", "2n", 0.2487, 0.5, 0.2797]], "relaxed_in": "r²SCAN", "starting_structure": "a calculated one from the Alexandria database"}, "ground_state": {"method": "r²SCAN", "program": "our DFT code", "energy_above_hull_meV_per_atom": 35, "magnetic_order": "none"}, "notes_on_the_results": {"notes": ["Part of Zr 4d lies far down, among the s bands, which pull its lower mark down to −9.3 eV, and can pull its centre too, which comes out at −3.43 eV, so neither is given as a value.", "Part of Ge 4p lies far down, among the s bands, which pull its lower mark down to −13.0 eV, and can pull its centre too, which comes out at −4.74 eV, so neither is given as a value.", "The remaining notes are on the crystal's structure and ground state.", "In r²SCAN, a gap as narrow as this crystal's is often half the real one, or less."]}, "run_times": {"this_property": ["Our DFT code, r²SCAN single point with density of states (8 atoms, 200 k-points, 1,008-point k-mesh for the density of states): 42 s on 16 vCPUs (Intel Xeon)."]}}